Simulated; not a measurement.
{"formula": "BaSrYSbO6", "space_group": "F-43m", "property": "piezoelectric response", "method": {"name": "r²SCAN, from the Berry phases and stresses of strained cells, the Born charges and the vibrations at Γ, at 0 K", "program": "dft", "known_error": "In our tests of r²SCAN on three crystals like wurtzite, d₃₃ was 2 to 20% from the measured one, and a soft crystal's coefficients, or those whose electrons' and atoms' parts largely cancel, can be much further off."}, "notes": ["The values leave out spin–orbit coupling.", "The remaining notes are on the crystal's structure and ground state.", "The gap in r²SCAN is typically 20 to 30% too narrow, by our tests."], "caution": "Some of these results are doubtful; see the notes after them.", "values": {"largest_longitudinal_e_C_per_m2": null, "largest_longitudinal_d_pC_per_N": null, "largest_shear_d_pC_per_N": null, "size_of_hydrostatic_d_pC_per_N": null, "largest_longitudinal_g_mV_m_per_N": null, "largest_thickness_coupling_k2_percent": null, "largest_shear_thickness_coupling_k2_percent": null, "largest_clamped_film_e31f_C_per_m2": null, "largest_harvesting_figure_GPa": null, "e_C_per_m2": null, "d_pC_per_N": null}, "structure": {"cell": {"a": 8.373}, "sites": [["Ba", "4a", 0, 0, 0], ["Sr", "4b", 0.5, 0.5, 0.5], ["Y", "4c", 0.25, 0.25, 0.25], ["Sb", "4d", 0.75, 0.75, 0.75], ["O", "24g", 0.5135, 0.25, 0.25]], "relaxed_in": "r²SCAN", "starting_structure": "a calculated one from the Materials Project"}, "ground_state": {"method": "r²SCAN", "program": "dft", "energy_above_hull_meV_per_atom": 27, "magnetic_order": "none"}, "notes_on_the_results": {"notes": ["No reliable coefficients were found. A vibration at Γ is imaginary, at 126i cm⁻¹, so in r²SCAN the crystal would distort, unless zero-point motion or heat holds it. The response to a strain is given only at a minimum. That vibration's kinetic energy is 100% O. Moving the atoms along the vibration at 126i cm⁻¹ would lower the space group to I-4, R3 or Cm, or further, depending on how its components are combined.", "The remaining notes are on the crystal's structure and ground state.", "Another structure of this formula, one from the Materials Project in space group P222, lies 12 meV per atom below the crystal."]}, "run_times": {"this_property": ["r²SCAN DFPT Γ-point phonons, permittivity and Born charges with their ground state (10 atoms, 4×4×4 k-mesh, further k-points of its own for the field's response): 71 s on 4 vCPUs (Intel Xeon)."]}}